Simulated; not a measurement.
{"material": "amorphous Sc₀.₉Sr₀.₁O₁.₄₅ on GaN", "family": "amorphous insulators on GaN and silicon carbide", "design": {"channel": "GaN", "host": "Sc", "guest": "Sr", "share": 0.1, "nitrogen": 0}, "what": "one periodic stack of amorphous Sc₀.₉Sr₀.₁O₁.₄₅ and GaN(0001), with two interfaces", "formula": "Ga120Sc42Sr5H18N120O77", "method": "Quenched from the melt with the learned potential PET-MAD, and partly relaxed in r²SCAN with the channel's inner planes held. The barriers use this stack's line-up, HSE06 edges for the channel, and dielectric-dependent PBE0 edges for the vibrating glass. The channel is two mirrored halves, whose backs are capped with hydrogen and face each other across a gap.", "check_against_measurements": {"summary": "Barriers for holes were compared with 18 photoemission values from three groups, mostly of simple oxides on GaN. A change of insulator within one group's values was 0.63 eV off, against 1.03 eV for predicting no change, but among the metal oxides alone it was hardly better than predicting no change. Barriers for electrons failed the same check (1.6 eV off, no better than no change), and oxynitrides, the interface's own dipole and the other properties are unchecked.", "properties": {"barrier for holes": {"bar": "missed, with an error in a change of 0.63 eV, where 0.5 was allowed and predicting no change gives 1.03", "least_change_taken_as_resolved": "0.65 eV"}}, "failed": {"barrier for electrons": "an error in a change of 1.63 eV, against a bar of 0.50 and 1.60 for predicting no change"}}, "known_limit": "Against 12 measured cases on GaN and SiC, ten of this method's conduction edges were within about 0.8 eV, as often high as low. MgO's was about 3 eV too low, and that of an oxide of Al and Ti 1.5 eV too high. So a change in the barrier for electrons between insulators was no better than predicting none.", "caveats": ["By our own rule, a cell is partly crystallised if its cations' strongest Bragg peak is over half a perfect crystal's. Glassy ones have 0.15 to 0.4 of it, and some lie between.", "The hybrid's gaps of these glasses can miss those of real films by about 2 eV either way. Silica's is 9.9 eV against a measured 8.9 (Afanas'ev and Stesmans, 2000), and MgO's barriers on GaN are 2.3 eV for holes and 0.1 for electrons, against a measured 1.2 and 2.8 (Supardan and colleagues, 2019)."], "quench_ps": 13.8, "partly_crystallised": false, "strongest_bragg_peak_of_the_cations": 0.228, "barriers_ev": {"electrons": 1.775, "holes": 0.983}, "r2scan_gap_at_one_k_point_ev": 2.149, "largest_force_left_ev_angstrom": 0.087, "structure_from_learned_potential": {"lattice_angstrom": [[9.567, 5.524, 0.0], [-9.567, 5.524, 0.0], [0.0, 0.0, 47.48]], "sites_fractional": [["Ga", 0.0016, 0.4978, 0.5897], ["Ga", 0.1675, 0.8302, 0.5901], ["Ga", 0.9936, 0.9888, 0.5925], ["Ga", 0.1665, 0.3239, 0.5901], ["Ga", 0.3349, 0.6633, 0.5907], ["Ga", 0.3336, 0.1608, 0.5922], ["Ga", 0.4986, 0.4936, 0.591], ["Ga", 0.6658, 0.8249, 0.5922], ["Ga", 0.4991, 0.997, 0.5907], ["Ga", 0.6703, 0.3294, 0.5918], ["Ga", 0.8338, 0.6616, 0.5915], ["Ga", 0.833, 0.1607, 0.5908], ["N", 0.1684, 0.6637, 0.5772], ["N", 0.3324, 0.9969, 0.5771], ["N", 0.1639, 0.1557, 0.5783], ["N", 0.3322, 0.4936, 0.5772], ["N", 0.5019, 0.8299, 0.5779], ["N", 0.5005, 0.327, 0.5785], ["N", 0.6666, 0.6602, 0.5778], ["N", 0.8308, 0.9928, 0.5781], ["N", 0.6671, 0.1631, 0.5773], ["N", 0.8343, 0.4966, 0.5774], ["N", 0.9993, 0.8284, 0.5775], ["N", 0.0008, 0.3294, 0.5776], ["Ga", 0.1672, 0.6665, 0.536], ["Ga", 0.3333, 0.0001, 0.5362], ["Ga", 0.1664, 0.1645, 0.5367], ["Ga", 0.3333, 0.4992, 0.5362], ["Ga", 0.5007, 0.833, 0.5366], ["Ga", 0.5, 0.3322, 0.5368], ["Ga", 0.6668, 0.666, 0.5366], ["Ga", 0.833, 0.9988, 0.5367], ["Ga", 0.6667, 0.1665, 0.5364], ["Ga", 0.8331, 0.4997, 0.5363], ["Ga", 0.9998, 0.833, 0.5364], ["Ga", 0.0001, 0.3327, 0.5362], ["N", 0.0, 0.5, 0.5228], ["N", 0.1667, 0.8333, 0.5228], ["N", 0.0, 0.0, 0.5228], ["N", 0.1667, 0.3333, 0.5228], ["N", 0.3333, 0.6667, 0.5228], ["N", 0.3333, 0.1667, 0.5228], ["N", 0.5, 0.5, 0.5228], ["N", 0.6667, 0.8333, 0.5228], ["N", 0.5, 0.0, 0.5228], ["N", 0.6667, 0.3333, 0.5228], ["N", 0.8333, 0.6667, 0.5228], ["N", 0.8333, 0.1667, 0.5228], ["Ga", 0.0, 0.5, 0.4815], ["Ga", 0.1667, 0.8333, 0.4815], ["Ga", 0.0, 0.0, 0.4815], ["Ga", 0.1667, 0.3333, 0.4815], ["Ga", 0.3333, 0.6667, 0.4815], ["Ga", 0.3333, 0.1667, 0.4815], ["Ga", 0.5, 0.5, 0.4815], ["Ga", 0.6667, 0.8333, 0.4815], ["Ga", 0.5, 0.0, 0.4815], ["Ga", 0.6667, 0.3333, 0.4815], ["Ga", 0.8333, 0.6667, 0.4815], ["Ga", 0.8333, 0.1667, 0.4815], ["N", 0.1667, 0.6667, 0.4681], ["N", 0.3333, 1.0, 0.4681], ["N", 0.1667, 0.1667, 0.4681], ["N", 0.3333, 0.5, 0.4681], ["N", 0.5, 0.8333, 0.4681], ["N", 0.5, 0.3333, 0.4681], ["N", 0.6667, 0.6667, 0.4681], ["N", 0.8333, 1.0, 0.4681], ["N", 0.6667, 0.1667, 0.4681], ["N", 0.8333, 0.5, 0.4681], ["N", 0.0, 0.8333, 0.4681], ["N", 1.0, 0.3333, 0.4681], ["Ga", 0.1667, 0.6667, 0.4268], ["Ga", 0.3333, 1.0, 0.4268], ["Ga", 0.1667, 0.1667, 0.4268], ["Ga", 0.3333, 0.5, 0.4268], ["Ga", 0.5, 0.8333, 0.4268], ["Ga", 0.5, 0.3333, 0.4268], ["Ga", 0.6667, 0.6667, 0.4268], ["Ga", 0.8333, 1.0, 0.4268], ["Ga", 0.6667, 0.1667, 0.4268], ["Ga", 0.8333, 0.5, 0.4268], ["Ga", 0.0, 0.8333, 0.4268], ["Ga", 1.0, 0.3333, 0.4268], ["N", 0.0, 0.5, 0.4134], ["N", 0.1667, 0.8333, 0.4134], ["N", 0.0, 0.0, 0.4134], ["N", 0.1667, 0.3333, 0.4134], ["N", 0.3333, 0.6667, 0.4134], ["N", 0.3333, 0.1667, 0.4134], ["N", 0.5, 0.5, 0.4134], ["N", 0.6667, 0.8333, 0.4134], ["N", 0.5, 0.0, 0.4134], ["N", 0.6667, 0.3333, 0.4134], ["N", 0.8333, 0.6667, 0.4134], ["N", 0.8333, 0.1667, 0.4134], ["Ga", 0.0, 0.5, 0.3721], ["Ga", 0.1667, 0.8333, 0.3721], ["Ga", 0.0, 0.0, 0.3721], ["Ga", 0.1667, 0.3333, 0.3721], ["Ga", 0.3333, 0.6667, 0.3721], ["Ga", 0.3333, 0.1667, 0.3721], ["Ga", 0.5, 0.5, 0.3721], ["Ga", 0.6667, 0.8333, 0.3721], ["Ga", 0.5, 0.0, 0.3721], ["Ga", 0.6667, 0.3333, 0.3721], ["Ga", 0.8333, 0.6667, 0.3721], ["Ga", 0.8333, 0.1667, 0.3721], ["N", 0.1667, 0.6667, 0.3587], ["N", 0.3333, 1.0, 0.3587], ["N", 0.1667, 0.1667, 0.3587], ["N", 0.3333, 0.5, 0.3587], ["N", 0.5, 0.8333, 0.3587], ["N", 0.5, 0.3333, 0.3587], ["N", 0.6667, 0.6667, 0.3587], ["N", 0.8333, 1.0, 0.3587], ["N", 0.6667, 0.1667, 0.3587], ["N", 0.8333, 0.5, 0.3587], ["N", 0.0, 0.8333, 0.3587], ["N", 1.0, 0.3333, 0.3587], ["H", 0.3333, 1.0, 0.3372], ["H", 0.1667, 0.1667, 0.3372], ["H", 0.3333, 0.5, 0.3372], ["H", 0.5, 0.8333, 0.3372], ["H", 0.6667, 0.6667, 0.3372], ["H", 0.6667, 0.1667, 0.3372], ["H", 0.8333, 0.5, 0.3372], ["H", 0.0, 0.8333, 0.3372], ["H", 1.0, 0.3333, 0.3372], ["Ga", 0.0031, 0.5056, 0.0002], ["Ga", 0.172, 0.8385, 0.9998], ["Ga", 0.0018, 0.0079, 0.9996], ["Ga", 0.1692, 0.3378, 0.9999], ["Ga", 0.3343, 0.6693, 0.9992], ["Ga", 0.3336, 0.1708, 0.0], ["Ga", 0.4992, 0.5018, 0.9985], ["Ga", 0.6665, 0.8387, 0.9997], ["Ga", 0.5009, 0.0048, 0.0002], ["Ga", 0.6652, 0.3368, 0.9998], ["Ga", 0.8344, 0.6704, 0.0069], ["Ga", 0.833, 0.1712, 0.9999], ["N", 0.1688, 0.671, 0.0137], ["N", 0.335, 0.0047, 0.0139], ["N", 0.1673, 0.171, 0.0139], ["N", 0.3339, 0.504, 0.0135], ["N", 0.4994, 0.8362, 0.0133], ["N", 0.4995, 0.3373, 0.0134], ["N", 0.6672, 0.671, 0.0131], ["N", 0.8336, 0.0039, 0.0135], ["N", 0.6671, 0.1702, 0.0138], ["N", 0.8353, 0.5036, 0.0137], ["N", 0.0029, 0.839, 0.0126], ["N", 0.0009, 0.3372, 0.0132], ["Ga", 0.1676, 0.6673, 0.0545], ["Ga", 0.3342, 0.0011, 0.0547], ["Ga", 0.1673, 0.1678, 0.0546], ["Ga", 0.3332, 0.5005, 0.0544], ["Ga", 0.4994, 0.8336, 0.0544], ["Ga", 0.4996, 0.3337, 0.0543], ["Ga", 0.6645, 0.6669, 0.0551], ["Ga", 0.8334, 0.0008, 0.0545], ["Ga", 0.6667, 0.1667, 0.0546], ["Ga", 0.8336, 0.4985, 0.0554], ["Ga", 0.0026, 0.836, 0.0551], ["Ga", 0.0004, 0.3334, 0.0544], ["N", 0.0, 0.5, 0.0682], ["N", 0.1667, 0.8333, 0.0682], ["N", 0.0, 0.0, 0.0682], ["N", 0.1667, 0.3333, 0.0682], ["N", 0.3333, 0.6667, 0.0682], ["N", 0.3333, 0.1667, 0.0682], ["N", 0.5, 0.5, 0.0682], ["N", 0.6667, 0.8333, 0.0682], ["N", 0.5, 0.0, 0.0682], ["N", 0.6667, 0.3333, 0.0682], ["N", 0.8333, 0.6667, 0.0682], ["N", 0.8333, 0.1667, 0.0682], ["Ga", 0.0, 0.5, 0.1094], ["Ga", 0.1667, 0.8333, 0.1094], ["Ga", 0.0, 0.0, 0.1094], ["Ga", 0.1667, 0.3333, 0.1094], ["Ga", 0.3333, 0.6667, 0.1094], ["Ga", 0.3333, 0.1667, 0.1094], ["Ga", 0.5, 0.5, 0.1094], ["Ga", 0.6667, 0.8333, 0.1094], ["Ga", 0.5, 0.0, 0.1094], ["Ga", 0.6667, 0.3333, 0.1094], ["Ga", 0.8333, 0.6667, 0.1094], ["Ga", 0.8333, 0.1667, 0.1094], ["N", 0.1667, 0.6667, 0.1229], ["N", 0.3333, 1.0, 0.1229], ["N", 0.1667, 0.1667, 0.1229], ["N", 0.3333, 0.5, 0.1229], ["N", 0.5, 0.8333, 0.1229], ["N", 0.5, 0.3333, 0.1229], ["N", 0.6667, 0.6667, 0.1229], ["N", 0.8333, 1.0, 0.1229], ["N", 0.6667, 0.1667, 0.1229], ["N", 0.8333, 0.5, 0.1229], ["N", 0.0, 0.8333, 0.1229], ["N", 1.0, 0.3333, 0.1229], ["Ga", 0.1667, 0.6667, 0.1641], ["Ga", 0.3333, 1.0, 0.1641], ["Ga", 0.1667, 0.1667, 0.1641], ["Ga", 0.3333, 0.5, 0.1641], ["Ga", 0.5, 0.8333, 0.1641], ["Ga", 0.5, 0.3333, 0.1641], ["Ga", 0.6667, 0.6667, 0.1641], ["Ga", 0.8333, 1.0, 0.1641], ["Ga", 0.6667, 0.1667, 0.1641], ["Ga", 0.8333, 0.5, 0.1641], ["Ga", 0.0, 0.8333, 0.1641], ["Ga", 1.0, 0.3333, 0.1641], ["N", 0.0, 0.5, 0.1776], ["N", 0.1667, 0.8333, 0.1776], ["N", 0.0, 0.0, 0.1776], ["N", 0.1667, 0.3333, 0.1776], ["N", 0.3333, 0.6667, 0.1776], ["N", 0.3333, 0.1667, 0.1776], ["N", 0.5, 0.5, 0.1776], ["N", 0.6667, 0.8333, 0.1776], ["N", 0.5, 0.0, 0.1776], ["N", 0.6667, 0.3333, 0.1776], ["N", 0.8333, 0.6667, 0.1776], ["N", 0.8333, 0.1667, 0.1776], ["Ga", 0.0, 0.5, 0.2188], ["Ga", 0.1667, 0.8333, 0.2188], ["Ga", 0.0, 0.0, 0.2188], ["Ga", 0.1667, 0.3333, 0.2188], ["Ga", 0.3333, 0.6667, 0.2188], ["Ga", 0.3333, 0.1667, 0.2188], ["Ga", 0.5, 0.5, 0.2188], ["Ga", 0.6667, 0.8333, 0.2188], ["Ga", 0.5, 0.0, 0.2188], ["Ga", 0.6667, 0.3333, 0.2188], ["Ga", 0.8333, 0.6667, 0.2188], ["Ga", 0.8333, 0.1667, 0.2188], ["N", 0.1667, 0.6667, 0.2323], ["N", 0.3333, 1.0, 0.2323], ["N", 0.1667, 0.1667, 0.2323], ["N", 0.3333, 0.5, 0.2323], ["N", 0.5, 0.8333, 0.2323], ["N", 0.5, 0.3333, 0.2323], ["N", 0.6667, 0.6667, 0.2323], ["N", 0.8333, 1.0, 0.2323], ["N", 0.6667, 0.1667, 0.2323], ["N", 0.8333, 0.5, 0.2323], ["N", 0.0, 0.8333, 0.2323], ["N", 1.0, 0.3333, 0.2323], ["H", 0.3333, 1.0, 0.2538], ["H", 0.1667, 0.1667, 0.2538], ["H", 0.3333, 0.5, 0.2538], ["H", 0.5, 0.8333, 0.2538], ["H", 0.6667, 0.6667, 0.2538], ["H", 0.6667, 0.1667, 0.2538], ["H", 0.8333, 0.5, 0.2538], ["H", 0.0, 0.8333, 0.2538], ["H", 1.0, 0.3333, 0.2538], ["Sc", 0.1646, 0.1621, 0.9364], ["Sc", 0.6385, 0.5904, 0.7795], ["O", 0.571, 0.8982, 0.7192], ["O", 0.4434, 0.9947, 0.688], ["O", 0.0369, 0.6964, 0.9081], ["O", 0.2315, 0.8235, 0.7414], ["O", 0.8088, 0.1621, 0.7365], ["Sr", 0.2888, 0.39, 0.7605], ["O", 0.4763, 0.6812, 0.9097], ["O", 0.6369, 0.6806, 0.6823], ["Sc", 0.4251, 0.1925, 0.7702], ["Sc", 0.8596, 0.5217, 0.899], ["O", 0.4646, 0.8289, 0.8572], ["O", 0.6613, 0.0235, 0.9133], ["O", 0.1319, 0.4679, 0.7843], ["O", 0.3174, 0.6322, 0.7349], ["O", 0.5387, 0.1215, 0.7525], ["O", 0.3386, 0.6771, 0.9597], ["O", 0.4945, 0.4878, 0.63], ["Sc", 0.0332, 0.7067, 0.7173], ["O", 0.8309, 0.1621, 0.6295], ["Sc", 0.6717, 0.7197, 0.8951], ["O", 0.1709, 0.3409, 0.9602], ["O", 0.301, 0.3272, 0.9097], ["O", 0.0174, 0.5385, 0.7392], ["O", 0.5025, 0.3697, 0.8543], ["Sc", 0.1517, 0.324, 0.8803], ["O", 0.9231, 0.7074, 0.6833], ["O", 0.8454, 0.2552, 0.7959], ["Sc", 0.6962, 0.5345, 0.8497], ["Sc", 0.1622, 0.6797, 0.9371], ["O", 0.8563, 0.6727, 0.6303], ["O", 0.0108, 0.5029, 0.6301], ["O", 0.223, 0.2184, 0.8577], ["O", 0.2073, 0.038, 0.9093], ["O", 0.1702, 0.508, 0.9121], ["Sc", 0.3659, 0.402, 0.832], ["O", 0.1883, 0.7255, 0.8569], ["O", 0.6706, 0.3394, 0.9622], ["O", 0.4222, 0.8, 0.7989], ["Sc", 0.826, 0.1758, 0.8885], ["O", 0.745, 0.2027, 0.6837], ["O", 0.3352, 0.6451, 0.6293], ["O", 0.4827, 0.998, 0.6288], ["O", 0.2486, 0.1132, 0.7473], ["Sc", 0.8761, 0.8402, 0.8233], ["O", 0.662, 0.8, 0.6317], ["O", 0.3065, 0.1485, 0.9617], ["Sc", 0.8194, 0.1397, 0.8273], ["O", 0.7446, 0.9341, 0.8162], ["O", 0.3119, 0.5237, 0.6789], ["O", 0.9764, 0.9722, 0.6322], ["Sc", 0.8439, 0.3188, 0.6496], ["O", 0.9684, 0.2526, 0.8566], ["Sr", 0.5271, 0.341, 0.6582], ["Sr", 0.6433, 0.9691, 0.7701], ["O", 0.9986, 0.0252, 0.9612], ["Sc", 0.3259, 0.978, 0.6525], ["Sc", 0.0206, 0.6749, 0.6511], ["Sc", 0.6171, 0.1063, 0.7164], ["O", 0.1633, 0.3047, 0.6293], ["O", 0.8379, 0.3301, 0.9128], ["Sc", 0.1199, 0.0373, 0.7132], ["O", 0.7078, 0.5619, 0.8946], ["O", 0.0338, 0.8997, 0.8513], ["O", 0.1896, 0.8407, 0.9614], ["Sc", 0.1738, 0.4697, 0.6473], ["Sr", 0.6448, 0.9815, 0.6572], ["O", 0.1042, 0.1791, 0.6893], ["Sc", 0.14, 0.1278, 0.6511], ["Sc", 0.3087, 0.8578, 0.8227], ["O", 0.0347, 0.966, 0.7981], ["O", 0.7839, 0.6384, 0.8106], ["Sr", 0.0274, 0.5104, 0.8273], ["O", 0.8351, 0.1844, 0.9607], ["O", 0.1713, 0.8258, 0.6295], ["Sc", 0.3077, 0.6676, 0.8798], ["Sc", 0.1949, 0.0762, 0.8251], ["O", 0.1904, 0.0039, 0.6785], ["Sc", 0.5497, 0.7649, 0.8268], ["Sc", 0.6603, 0.197, 0.9387], ["Sc", 0.5022, 0.0076, 0.8795], ["O", 0.4903, 0.5166, 0.9613], ["O", 0.2937, 0.2596, 0.8027], ["Sc", 0.5046, 0.8421, 0.9373], ["O", 0.8263, 0.8886, 0.9076], ["O", 0.3377, 0.0214, 0.8598], ["Sc", 0.2192, 0.6613, 0.7685], ["O", 0.8401, 0.9607, 0.692], ["O", 0.8483, 0.494, 0.8588], ["Sc", 0.3315, 0.0107, 0.9376], ["O", 0.0812, 0.3246, 0.7317], ["O", 0.4969, 0.1526, 0.909], ["O", 0.6799, 0.7548, 0.7562], ["O", 0.0206, 0.5175, 0.9614], ["Sc", 0.8248, 0.7993, 0.6573], ["O", 0.169, 0.6905, 0.6885], ["O", 0.5248, 0.4007, 0.7642], ["Sc", 0.354, 0.8144, 0.712], ["Sc", 0.6918, 0.807, 0.7157], ["Sc", 0.9531, 0.3461, 0.7593], ["Sc", 0.3734, 0.213, 0.8835], ["Sc", 0.1613, 0.5033, 0.7081], ["O", 0.142, 0.7444, 0.7972], ["Sc", 0.4858, 0.6293, 0.6522], ["O", 0.6945, 0.3411, 0.6307], ["O", 0.3142, 0.0232, 0.7999], ["O", 0.2738, 0.498, 0.8566], ["Sc", 0.142, 0.9104, 0.7702], ["Sc", 0.3535, 0.5046, 0.9358], ["O", 0.6806, 0.7196, 0.8531], ["Sc", 0.0073, 0.3523, 0.9397], ["O", 0.6819, 0.1201, 0.8577], ["O", 0.6659, 0.8609, 0.9613], ["O", 0.5012, 0.0127, 0.9606], ["O", 0.4923, 0.5748, 0.8081], ["Sc", 0.9313, 0.1896, 0.7012], ["O", 0.0095, 0.857, 0.7364], ["O", 0.3276, 0.1519, 0.6327], ["O", 0.0157, 0.3804, 0.6779], ["Sc", 0.1397, 0.8618, 0.8797], ["O", 0.9988, 0.1939, 0.9133], ["O", 0.3422, 0.8451, 0.9115], ["Sc", 0.8343, 0.0019, 0.9384]]}, "structure_after_r2scan": {"lattice_angstrom": [[9.567, 5.524, 0.0], [-9.567, 5.524, 0.0], [0.0, 0.0, 47.48]], "sites_fractional": [["Ga", 0.0034, 0.4991, 0.5893], ["Ga", 0.1673, 0.8313, 0.5902], ["Ga", 0.9937, 0.9906, 0.5922], ["Ga", 0.1671, 0.3265, 0.5898], ["Ga", 0.3359, 0.6643, 0.5907], ["Ga", 0.3325, 0.161, 0.5924], ["Ga", 0.5004, 0.4962, 0.5924], ["Ga", 0.6661, 0.827, 0.5915], ["Ga", 0.4971, 0.9971, 0.5917], ["Ga", 0.6709, 0.3304, 0.5919], ["Ga", 0.8348, 0.6616, 0.5905], ["Ga", 0.8333, 0.1621, 0.5907], ["N", 0.17, 0.6659, 0.5771], ["N", 0.3323, 0.998, 0.5772], ["N", 0.1641, 0.1573, 0.5782], ["N", 0.3346, 0.4952, 0.5773], ["N", 0.5017, 0.8318, 0.5779], ["N", 0.5005, 0.3287, 0.5792], ["N", 0.6669, 0.6608, 0.5777], ["N", 0.8318, 0.9948, 0.5777], ["N", 0.6658, 0.1627, 0.5776], ["N", 0.835, 0.4963, 0.577], ["N", 0.9999, 0.83, 0.5772], ["N", 0.0011, 0.3302, 0.5772], ["Ga", 0.1675, 0.667, 0.5361], ["Ga", 0.3335, 0.0002, 0.5364], ["Ga", 0.1663, 0.1646, 0.5368], ["Ga", 0.334, 0.4996, 0.5364], ["Ga", 0.5006, 0.8337, 0.5367], ["Ga", 0.5001, 0.3328, 0.5372], ["Ga", 0.6665, 0.6658, 0.5366], ["Ga", 0.8332, 0.9992, 0.5366], ["Ga", 0.6663, 0.1662, 0.5367], ["Ga", 0.8332, 0.4995, 0.5362], ["Ga", 0.0, 0.8334, 0.5364], ["Ga", 0.0, 0.3328, 0.5362], ["N", 0.0, 0.5, 0.5228], ["N", 0.1667, 0.8333, 0.5228], ["N", 0.0, 0.0, 0.5228], ["N", 0.1667, 0.3333, 0.5228], ["N", 0.3333, 0.6667, 0.5228], ["N", 0.3333, 0.1667, 0.5228], ["N", 0.5, 0.5, 0.5228], ["N", 0.6667, 0.8333, 0.5228], ["N", 0.5, 0.0, 0.5228], ["N", 0.6667, 0.3333, 0.5228], ["N", 0.8333, 0.6667, 0.5228], ["N", 0.8333, 0.1667, 0.5228], ["Ga", 0.0, 0.5, 0.4815], ["Ga", 0.1667, 0.8333, 0.4815], ["Ga", 0.0, 0.0, 0.4815], ["Ga", 0.1667, 0.3333, 0.4815], ["Ga", 0.3333, 0.6667, 0.4815], ["Ga", 0.3333, 0.1667, 0.4815], ["Ga", 0.5, 0.5, 0.4815], ["Ga", 0.6667, 0.8333, 0.4815], ["Ga", 0.5, 0.0, 0.4815], ["Ga", 0.6667, 0.3333, 0.4815], ["Ga", 0.8333, 0.6667, 0.4815], ["Ga", 0.8333, 0.1667, 0.4815], ["N", 0.1667, 0.6667, 0.4681], ["N", 0.3333, 1.0, 0.4681], ["N", 0.1667, 0.1667, 0.4681], ["N", 0.3333, 0.5, 0.4681], ["N", 0.5, 0.8333, 0.4681], ["N", 0.5, 0.3333, 0.4681], ["N", 0.6667, 0.6667, 0.4681], ["N", 0.8333, 1.0, 0.4681], ["N", 0.6667, 0.1667, 0.4681], ["N", 0.8333, 0.5, 0.4681], ["N", 0.0, 0.8333, 0.4681], ["N", 1.0, 0.3333, 0.4681], ["Ga", 0.1667, 0.6667, 0.4268], ["Ga", 0.3333, 1.0, 0.4268], ["Ga", 0.1667, 0.1667, 0.4268], ["Ga", 0.3333, 0.5, 0.4268], ["Ga", 0.5, 0.8333, 0.4268], ["Ga", 0.5, 0.3333, 0.4268], ["Ga", 0.6667, 0.6667, 0.4268], ["Ga", 0.8333, 1.0, 0.4268], ["Ga", 0.6667, 0.1667, 0.4268], ["Ga", 0.8333, 0.5, 0.4268], ["Ga", 0.0, 0.8333, 0.4268], ["Ga", 1.0, 0.3333, 0.4268], ["N", 0.0, 0.5, 0.4134], ["N", 0.1667, 0.8333, 0.4134], ["N", 0.0, 0.0, 0.4134], ["N", 0.1667, 0.3333, 0.4134], ["N", 0.3333, 0.6667, 0.4134], ["N", 0.3333, 0.1667, 0.4134], ["N", 0.5, 0.5, 0.4134], ["N", 0.6667, 0.8333, 0.4134], ["N", 0.5, 0.0, 0.4134], ["N", 0.6667, 0.3333, 0.4134], ["N", 0.8333, 0.6667, 0.4134], ["N", 0.8333, 0.1667, 0.4134], ["Ga", 0.0, 0.5, 0.3721], ["Ga", 0.1667, 0.8333, 0.3721], ["Ga", 0.0, 0.0, 0.3721], ["Ga", 0.1667, 0.3333, 0.3721], ["Ga", 0.3333, 0.6667, 0.3721], ["Ga", 0.3333, 0.1667, 0.3721], ["Ga", 0.5, 0.5, 0.3721], ["Ga", 0.6667, 0.8333, 0.3721], ["Ga", 0.5, 0.0, 0.3721], ["Ga", 0.6667, 0.3333, 0.3721], ["Ga", 0.8333, 0.6667, 0.3721], ["Ga", 0.8333, 0.1667, 0.3721], ["N", 0.1667, 0.6667, 0.3587], ["N", 0.3333, 1.0, 0.3587], ["N", 0.1667, 0.1667, 0.3587], ["N", 0.3333, 0.5, 0.3587], ["N", 0.5, 0.8333, 0.3587], ["N", 0.5, 0.3333, 0.3587], ["N", 0.6667, 0.6667, 0.3587], ["N", 0.8333, 1.0, 0.3587], ["N", 0.6667, 0.1667, 0.3587], ["N", 0.8333, 0.5, 0.3587], ["N", 0.0, 0.8333, 0.3587], ["N", 1.0, 0.3333, 0.3587], ["H", 0.3333, 1.0, 0.3372], ["H", 0.1667, 0.1667, 0.3372], ["H", 0.3333, 0.5, 0.3372], ["H", 0.5, 0.8333, 0.3372], ["H", 0.6667, 0.6667, 0.3372], ["H", 0.6667, 0.1667, 0.3372], ["H", 0.8333, 0.5, 0.3372], ["H", 0.0, 0.8333, 0.3372], ["H", 1.0, 0.3333, 0.3372], ["Ga", 0.0017, 0.5063, 0.9999], ["Ga", 0.1707, 0.8388, 0.9997], ["Ga", 0.0015, 0.0073, 0.9997], ["Ga", 0.1682, 0.3391, 0.9996], ["Ga", 0.3327, 0.6698, 0.999], ["Ga", 0.3326, 0.1716, 1.0], ["Ga", 0.4978, 0.5021, 0.998], ["Ga", 0.6648, 0.838, 0.9992], ["Ga", 0.4994, 0.0061, 0.0001], ["Ga", 0.6651, 0.3384, 0.999], ["Ga", 0.8332, 0.6703, 0.0067], ["Ga", 0.8316, 0.172, 0.0001], ["N", 0.1678, 0.6714, 0.0135], ["N", 0.3336, 0.0053, 0.0139], ["N", 0.1662, 0.1719, 0.0137], ["N", 0.3332, 0.505, 0.0134], ["N", 0.4987, 0.8372, 0.013], ["N", 0.4993, 0.3381, 0.0132], ["N", 0.666, 0.6712, 0.0129], ["N", 0.8325, 0.0038, 0.0131], ["N", 0.6661, 0.1714, 0.0136], ["N", 0.8344, 0.5039, 0.0138], ["N", 0.0019, 0.8389, 0.0128], ["N", 0.9999, 0.3379, 0.0131], ["Ga", 0.1675, 0.6672, 0.0544], ["Ga", 0.334, 0.0011, 0.0546], ["Ga", 0.1671, 0.168, 0.0545], ["Ga", 0.333, 0.5006, 0.0542], ["Ga", 0.4992, 0.8337, 0.0542], ["Ga", 0.4997, 0.3339, 0.0541], ["Ga", 0.6642, 0.6669, 0.0549], ["Ga", 0.8331, 0.0007, 0.0543], ["Ga", 0.6664, 0.1669, 0.0544], ["Ga", 0.8334, 0.4984, 0.0552], ["Ga", 0.0023, 0.8359, 0.0551], ["Ga", 0.0004, 0.3337, 0.0543], ["N", 0.0, 0.5, 0.0682], ["N", 0.1667, 0.8333, 0.0682], ["N", 0.0, 0.0, 0.0682], ["N", 0.1667, 0.3333, 0.0682], ["N", 0.3333, 0.6667, 0.0682], ["N", 0.3333, 0.1667, 0.0682], ["N", 0.5, 0.5, 0.0682], ["N", 0.6667, 0.8333, 0.0682], ["N", 0.5, 0.0, 0.0682], ["N", 0.6667, 0.3333, 0.0682], ["N", 0.8333, 0.6667, 0.0682], ["N", 0.8333, 0.1667, 0.0682], ["Ga", 0.0, 0.5, 0.1094], ["Ga", 0.1667, 0.8333, 0.1094], ["Ga", 0.0, 0.0, 0.1094], ["Ga", 0.1667, 0.3333, 0.1094], ["Ga", 0.3333, 0.6667, 0.1094], ["Ga", 0.3333, 0.1667, 0.1094], ["Ga", 0.5, 0.5, 0.1094], ["Ga", 0.6667, 0.8333, 0.1094], ["Ga", 0.5, 0.0, 0.1094], ["Ga", 0.6667, 0.3333, 0.1094], ["Ga", 0.8333, 0.6667, 0.1094], ["Ga", 0.8333, 0.1667, 0.1094], ["N", 0.1667, 0.6667, 0.1229], ["N", 0.3333, 1.0, 0.1229], ["N", 0.1667, 0.1667, 0.1229], ["N", 0.3333, 0.5, 0.1229], ["N", 0.5, 0.8333, 0.1229], ["N", 0.5, 0.3333, 0.1229], ["N", 0.6667, 0.6667, 0.1229], ["N", 0.8333, 1.0, 0.1229], ["N", 0.6667, 0.1667, 0.1229], ["N", 0.8333, 0.5, 0.1229], ["N", 0.0, 0.8333, 0.1229], ["N", 1.0, 0.3333, 0.1229], ["Ga", 0.1667, 0.6667, 0.1641], ["Ga", 0.3333, 1.0, 0.1641], ["Ga", 0.1667, 0.1667, 0.1641], ["Ga", 0.3333, 0.5, 0.1641], ["Ga", 0.5, 0.8333, 0.1641], ["Ga", 0.5, 0.3333, 0.1641], ["Ga", 0.6667, 0.6667, 0.1641], ["Ga", 0.8333, 1.0, 0.1641], ["Ga", 0.6667, 0.1667, 0.1641], ["Ga", 0.8333, 0.5, 0.1641], ["Ga", 0.0, 0.8333, 0.1641], ["Ga", 1.0, 0.3333, 0.1641], ["N", 0.0, 0.5, 0.1776], ["N", 0.1667, 0.8333, 0.1776], ["N", 0.0, 0.0, 0.1776], ["N", 0.1667, 0.3333, 0.1776], ["N", 0.3333, 0.6667, 0.1776], ["N", 0.3333, 0.1667, 0.1776], ["N", 0.5, 0.5, 0.1776], ["N", 0.6667, 0.8333, 0.1776], ["N", 0.5, 0.0, 0.1776], ["N", 0.6667, 0.3333, 0.1776], ["N", 0.8333, 0.6667, 0.1776], ["N", 0.8333, 0.1667, 0.1776], ["Ga", 0.0, 0.5, 0.2188], ["Ga", 0.1667, 0.8333, 0.2188], ["Ga", 0.0, 0.0, 0.2188], ["Ga", 0.1667, 0.3333, 0.2188], ["Ga", 0.3333, 0.6667, 0.2188], ["Ga", 0.3333, 0.1667, 0.2188], ["Ga", 0.5, 0.5, 0.2188], ["Ga", 0.6667, 0.8333, 0.2188], ["Ga", 0.5, 0.0, 0.2188], ["Ga", 0.6667, 0.3333, 0.2188], ["Ga", 0.8333, 0.6667, 0.2188], ["Ga", 0.8333, 0.1667, 0.2188], ["N", 0.1667, 0.6667, 0.2323], ["N", 0.3333, 1.0, 0.2323], ["N", 0.1667, 0.1667, 0.2323], ["N", 0.3333, 0.5, 0.2323], ["N", 0.5, 0.8333, 0.2323], ["N", 0.5, 0.3333, 0.2323], ["N", 0.6667, 0.6667, 0.2323], ["N", 0.8333, 1.0, 0.2323], ["N", 0.6667, 0.1667, 0.2323], ["N", 0.8333, 0.5, 0.2323], ["N", 0.0, 0.8333, 0.2323], ["N", 1.0, 0.3333, 0.2323], ["H", 0.3333, 1.0, 0.2538], ["H", 0.1667, 0.1667, 0.2538], ["H", 0.3333, 0.5, 0.2538], ["H", 0.5, 0.8333, 0.2538], ["H", 0.6667, 0.6667, 0.2538], ["H", 0.6667, 0.1667, 0.2538], ["H", 0.8333, 0.5, 0.2538], ["H", 0.0, 0.8333, 0.2538], ["H", 1.0, 0.3333, 0.2538], ["Sc", 0.1655, 0.1708, 0.9367], ["Sc", 0.6359, 0.604, 0.7809], ["O", 0.5869, 0.9311, 0.719], ["O", 0.4518, 0.0284, 0.6882], ["O", 0.0306, 0.6937, 0.9076], ["O", 0.2348, 0.8484, 0.7424], ["O", 0.8123, 0.2063, 0.7384], ["Sr", 0.2898, 0.4126, 0.7628], ["O", 0.4726, 0.6886, 0.9091], ["O", 0.6585, 0.7359, 0.6819], ["Sc", 0.416, 0.2059, 0.7701], ["Sc", 0.8506, 0.5188, 0.8997], ["O", 0.455, 0.8374, 0.8569], ["O", 0.6364, 0.0225, 0.9138], ["O", 0.1402, 0.503, 0.7844], ["O", 0.3284, 0.6673, 0.735], ["O", 0.5276, 0.1324, 0.7518], ["O", 0.3337, 0.6785, 0.9595], ["O", 0.504, 0.4949, 0.6318], ["Sc", 0.042, 0.7326, 0.7166], ["O", 0.8322, 0.1653, 0.6292], ["Sc", 0.6705, 0.7424, 0.8945], ["O", 0.1691, 0.3453, 0.9603], ["O", 0.3001, 0.3342, 0.91], ["O", 0.0184, 0.5603, 0.7366], ["O", 0.5023, 0.3867, 0.8558], ["Sc", 0.1469, 0.3317, 0.881], ["O", 0.9245, 0.7131, 0.6817], ["O", 0.856, 0.294, 0.7983], ["Sc", 0.6946, 0.5515, 0.8512], ["Sc", 0.1557, 0.6813, 0.9371], ["O", 0.8593, 0.6682, 0.6291], ["O", 0.0172, 0.5048, 0.6289], ["O", 0.2239, 0.2308, 0.8583], ["O", 0.2033, 0.0433, 0.9096], ["O", 0.1655, 0.5109, 0.9122], ["Sc", 0.3638, 0.4167, 0.8334], ["O", 0.1816, 0.7361, 0.8564], ["O", 0.677, 0.3467, 0.9615], ["O", 0.4213, 0.8234, 0.7984], ["Sc", 0.8203, 0.1394, 0.8895], ["O", 0.758, 0.2101, 0.6833], ["O", 0.3393, 0.6443, 0.629], ["O", 0.4733, 0.993, 0.6298], ["O", 0.2372, 0.1285, 0.7477], ["Sc", 0.8725, 0.8573, 0.8244], ["O", 0.6639, 0.806, 0.6302], ["O", 0.3073, 0.1546, 0.9618], ["Sc", 0.8192, 0.1627, 0.8282], ["O", 0.742, 0.9554, 0.8161], ["O", 0.3208, 0.5406, 0.6798], ["O", 0.9742, 0.9737, 0.6319], ["Sc", 0.85, 0.3255, 0.6491], ["O", 0.9632, 0.2379, 0.8583], ["Sr", 0.5216, 0.3283, 0.6587], ["Sr", 0.6451, 0.9955, 0.7706], ["O", 0.998, 0.0198, 0.9611], ["Sc", 0.3152, 0.9769, 0.6547], ["Sc", 0.0266, 0.6733, 0.6517], ["Sc", 0.6264, 0.1355, 0.717], ["O", 0.1655, 0.3097, 0.6286], ["O", 0.8338, 0.3198, 0.9118], ["Sc", 0.0974, 0.0538, 0.7137], ["O", 0.7204, 0.5935, 0.895], ["O", 0.0287, 0.9077, 0.8521], ["O", 0.1846, 0.8431, 0.9613], ["Sc", 0.1802, 0.472, 0.6487], ["Sr", 0.6438, 0.9877, 0.658], ["O", 0.1098, 0.2082, 0.6867], ["Sc", 0.1381, 0.1343, 0.6513], ["Sc", 0.3063, 0.8787, 0.824], ["O", 0.0297, 0.9818, 0.7991], ["O", 0.7844, 0.6531, 0.8119], ["Sr", 0.0092, 0.5442, 0.8241], ["O", 0.8317, 0.1798, 0.9606], ["O", 0.1663, 0.8282, 0.6294], ["Sc", 0.2987, 0.6747, 0.8795], ["Sc", 0.1915, 0.0918, 0.8256], ["O", 0.1747, 0.0088, 0.6796], ["Sc", 0.5477, 0.784, 0.8266], ["Sc", 0.6562, 0.1997, 0.9374], ["Sc", 0.4994, 0.0164, 0.8804], ["O", 0.4889, 0.5193, 0.9609], ["O", 0.2906, 0.2762, 0.8034], ["Sc", 0.4976, 0.8463, 0.9374], ["O", 0.8097, 0.938, 0.9023], ["O", 0.3329, 0.0302, 0.8596], ["Sc", 0.2415, 0.6987, 0.7704], ["O", 0.8837, 0.0107, 0.7087], ["O", 0.8367, 0.4971, 0.8597], ["Sc", 0.3265, 0.0143, 0.9379], ["O", 0.0911, 0.356, 0.7327], ["O", 0.4908, 0.1607, 0.9093], ["O", 0.6711, 0.7681, 0.7583], ["O", 0.0151, 0.5185, 0.9612], ["Sc", 0.8296, 0.7945, 0.654], ["O", 0.1899, 0.7292, 0.6877], ["O", 0.522, 0.4173, 0.7642], ["Sc", 0.3653, 0.8496, 0.714], ["Sc", 0.71, 0.8382, 0.719], ["Sc", 0.9613, 0.3817, 0.7601], ["Sc", 0.3716, 0.2238, 0.8841], ["Sc", 0.1726, 0.5346, 0.7088], ["O", 0.1424, 0.768, 0.7973], ["Sc", 0.4922, 0.6403, 0.6532], ["O", 0.6954, 0.3412, 0.6306], ["O", 0.3122, 0.0422, 0.8003], ["O", 0.269, 0.5059, 0.8574], ["Sc", 0.1366, 0.9278, 0.7702], ["Sc", 0.3515, 0.5104, 0.9358], ["O", 0.6756, 0.7374, 0.8532], ["Sc", 0.0009, 0.3543, 0.9389], ["O", 0.6799, 0.121, 0.8592], ["O", 0.6635, 0.8582, 0.9605], ["O", 0.4967, 0.0157, 0.9608], ["O", 0.4886, 0.5903, 0.8088], ["Sc", 0.9413, 0.2221, 0.7043], ["O", 0.003, 0.8659, 0.737], ["O", 0.3226, 0.1496, 0.6326], ["O", 0.0233, 0.4137, 0.6784], ["Sc", 0.1349, 0.8683, 0.8802], ["O", 0.0041, 0.1982, 0.9152], ["O", 0.3324, 0.8472, 0.9116], ["Sc", 0.8358, 0.0086, 0.9413]]}, "definitions": "The barrier for holes is the channel's valence edge less the insulator's, and that for electrons is the insulator's conduction edge less the channel's. By our own rule, the glass's valence edge passes over one filled level for every 20 anions, which in oxides usually puts it 0.2 to 0.7 eV under the highest, and with nitrogen can put it further. Its conduction edge passes over up to as many empty levels that are spread over fewer than ten atoms.", "run_times": ["r²SCAN and HSE06 on the channel's crystal (4 atoms): 11 s on 16 vCPUs (Intel Xeon).", "melt, quench and vibrations of the glass with PET-MAD, 6 runs (103 atoms): 1,212 to 1,484 s each on 4 vCPUs (Intel Xeon).", "r²SCAN relaxation of the glass in the DFT code, 6 runs (103 atoms): 167 to 566 s each on 16 vCPUs (AMD EPYC, Intel Xeon).", "levels of the glass in the DFT code, once with HSE06 and twice with dielectric-dependent PBE0, 6 runs (103 atoms): 235 to 528 s each on 16 vCPUs (AMD EPYC, Intel Xeon).", "melt and quench of the insulator on the channel with PET-MAD, 10 runs (292 atoms): 839 to 3,001 s each on 16 vCPUs (AMD EPYC, Intel Xeon).", "r²SCAN relaxation of the stack in the DFT code, 10 runs (382 atoms): 381 to 1,283 s each on 16 vCPUs (AMD EPYC, Intel Xeon)."]}